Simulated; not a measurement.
{"formula": "FeRh3Sb8", "space_group": "P2/m", "property": "Bader charges", "method": {"name": "r²SCAN, with Bader's analysis of the density", "program": "our DFT code", "known_error": "In our tests on over 100 crystals, our DFT code's and VASP's mean charges of an element differed by 0.01 e in the median, and by about 0.3 e at most, in perchlorates, where our DFT code's match a calculation with all the electrons."}, "notes": ["Sites are numbered by element in the order of the structure's list, and are given only where an element's atoms differ by 0.05 e or more.", "A Bader charge is not an oxidation state: in a salt it's usually smaller, and in an alloy it also counts how the atoms share the space.", "Our own script averages the atoms' charges, and gives any maximum of the density on a bond between two like atoms of a non-metal or metalloid to those atoms.", "Electrons between the atoms, as in an electride, count as an atom's unless the density has a maximum there.", "The values leave out spin–orbit coupling.", "The remaining notes are on the crystal's structure and ground state.", "r²SCAN puts the magnetic metals Cr, Fe and Co too low in energy beside many of their compounds, so one that has been made can seem unstable, most of all where that element is among its competing phases.", "r²SCAN can give a metal moments that are too large, or that the real one lacks, and can choose the wrong order."], "structure": {"cell": {"a": 5.671, "b": 3.564, "c": 13.175, "beta": 89.93}, "sites": [["Fe", "1a", 0, 0, 0], ["Rh", "1c", 0, 0, 0.5], ["Rh", "2n", 0.4999, 0.5, 0.2493], ["Sb", "2m", 0.1962, 0, 0.3186], ["Sb", "2m", 0.194, 0, 0.8198], ["Sb", "2n", 0.3, 0.5, 0.0687], ["Sb", "2n", 0.3044, 0.5, 0.5692]], "relaxed_in": "r²SCAN", "starting_structure": "a calculated one, made by putting other elements into a structure from the Materials Project or the Crystallography Open Database and relaxing it with the learned potential PET-OMat"}, "values": {"mean_charges_e": {"Fe": 0.14, "Rh": -0.58, "Sb": 0.2}, "charges_of_unlike_sites_e": {"Sb1": 0.31, "Sb2": 0.16, "Sb3": 0.05, "Sb4": 0.29}, "mean_basin_volumes_Å3": {"Fe": 13.7, "Rh": 19.0, "Sb": 24.5}}, "ground_state": {"method": "r²SCAN", "program": "our DFT code", "energy_above_hull_meV_per_atom": 79, "magnetic_order": "antiferromagnetic"}, "run_times": {"this_property": ["Our DFT code, r²SCAN single point with Bader charges (24 atoms, 168 k-points, spin-polarised): 2.5 min on 16 vCPUs (Intel Xeon)."]}}